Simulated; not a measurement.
{"material": "amorphous Be₀.₉Mg₀.₁O₁ on GaN", "family": "amorphous insulators on GaN and silicon carbide", "design": {"channel": "GaN", "host": "Be", "guest": "Mg", "share": 0.1, "nitrogen": 0}, "what": "one periodic stack of amorphous Be₀.₉Mg₀.₁O₁ and GaN(0001), with two interfaces", "formula": "Be71Ga120Mg8H18N120O88", "method": "Quenched from the melt with the learned potential PET-MAD, and partly relaxed in r²SCAN with the channel's inner planes held. The barriers use this stack's line-up, HSE06 edges for the channel, and dielectric-dependent PBE0 edges for the vibrating glass. The channel is two mirrored halves, whose backs are capped with hydrogen and face each other across a gap.", "check_against_measurements": {"summary": "Barriers for holes were compared with 18 photoemission values from three groups, mostly of simple oxides on GaN. A change of insulator within one group's values was 0.63 eV off, against 1.03 eV for predicting no change, but among the metal oxides alone it was hardly better than predicting no change. Barriers for electrons failed the same check (1.6 eV off, no better than no change), and oxynitrides, the interface's own dipole and the other properties are unchecked.", "properties": {"barrier for holes": {"bar": "missed, with an error in a change of 0.63 eV, where 0.5 was allowed and predicting no change gives 1.03", "least_change_taken_as_resolved": "0.65 eV"}}, "failed": {"barrier for electrons": "an error in a change of 1.63 eV, against a bar of 0.50 and 1.60 for predicting no change"}}, "known_limit": "Against 12 measured cases on GaN and SiC, ten of this method's conduction edges were within about 0.8 eV, as often high as low. MgO's was about 3 eV too low, and that of an oxide of Al and Ti 1.5 eV too high. So a change in the barrier for electrons between insulators was no better than predicting none.", "caveats": ["By our own rule, a cell is partly crystallised if its cations' strongest Bragg peak is over half a perfect crystal's. Glassy ones have 0.15 to 0.4 of it, and some lie between.", "The hybrid's gaps of these glasses can miss those of real films by about 2 eV either way. Silica's is 9.9 eV against a measured 8.9 (Afanas'ev and Stesmans, 2000), and MgO's barriers on GaN are 2.3 eV for holes and 0.1 for electrons, against a measured 1.2 and 2.8 (Supardan and colleagues, 2019)."], "quench_ps": 14.7, "partly_crystallised": false, "strongest_bragg_peak_of_the_cations": 0.205, "barriers_ev": {"electrons": 2.885, "holes": 1.884}, "r2scan_gap_at_one_k_point_ev": 2.429, "largest_force_left_ev_angstrom": 0.119, "structure_from_learned_potential": {"lattice_angstrom": [[9.567, 5.524, 0.0], [-9.567, 5.524, 0.0], [0.0, 0.0, 44.94]], "sites_fractional": [["Ga", 0.0018, 0.4994, 0.6254], ["Ga", 0.1641, 0.8286, 0.6228], ["Ga", 0.0085, 0.9992, 0.622], ["Ga", 0.1613, 0.3229, 0.6235], ["Ga", 0.329, 0.6664, 0.6266], ["Ga", 0.3423, 0.157, 0.6261], ["Ga", 0.4912, 0.4918, 0.6276], ["Ga", 0.6747, 0.8273, 0.6247], ["Ga", 0.5044, 0.9916, 0.6223], ["Ga", 0.6703, 0.3335, 0.6238], ["Ga", 0.8347, 0.6591, 0.6219], ["Ga", 0.8349, 0.1653, 0.6245], ["N", 0.1657, 0.6628, 0.6095], ["N", 0.3357, 0.9914, 0.6098], ["N", 0.1784, 0.1659, 0.6094], ["N", 0.3274, 0.4974, 0.612], ["N", 0.504, 0.8233, 0.6107], ["N", 0.5005, 0.3309, 0.6114], ["N", 0.6624, 0.6552, 0.6106], ["N", 0.8377, 0.9989, 0.6107], ["N", 0.6673, 0.1636, 0.61], ["N", 0.8375, 0.4959, 0.6086], ["N", 0.9978, 0.8284, 0.6084], ["N", 0.9988, 0.3321, 0.6103], ["Ga", 0.1664, 0.6656, 0.5665], ["Ga", 0.3334, 0.9995, 0.5664], ["Ga", 0.1692, 0.1672, 0.5663], ["Ga", 0.333, 0.5003, 0.5677], ["Ga", 0.5, 0.8308, 0.5668], ["Ga", 0.4998, 0.3335, 0.5675], ["Ga", 0.6653, 0.6643, 0.567], ["Ga", 0.8336, 0.9998, 0.5667], ["Ga", 0.6671, 0.1669, 0.5665], ["Ga", 0.8344, 0.4994, 0.566], ["Ga", 0.9997, 0.8325, 0.5656], ["Ga", 0.9998, 0.3339, 0.5667], ["N", 0.0, 0.5, 0.5523], ["N", 0.1667, 0.8333, 0.5523], ["N", 0.0, 0.0, 0.5523], ["N", 0.1667, 0.3333, 0.5523], ["N", 0.3333, 0.6667, 0.5523], ["N", 0.3333, 0.1667, 0.5523], ["N", 0.5, 0.5, 0.5523], ["N", 0.6667, 0.8333, 0.5523], ["N", 0.5, 0.0, 0.5523], ["N", 0.6667, 0.3333, 0.5523], ["N", 0.8333, 0.6667, 0.5523], ["N", 0.8333, 0.1667, 0.5523], ["Ga", 0.0, 0.5, 0.5087], ["Ga", 0.1667, 0.8333, 0.5087], ["Ga", 0.0, 0.0, 0.5087], ["Ga", 0.1667, 0.3333, 0.5087], ["Ga", 0.3333, 0.6667, 0.5087], ["Ga", 0.3333, 0.1667, 0.5087], ["Ga", 0.5, 0.5, 0.5087], ["Ga", 0.6667, 0.8333, 0.5087], ["Ga", 0.5, 0.0, 0.5087], ["Ga", 0.6667, 0.3333, 0.5087], ["Ga", 0.8333, 0.6667, 0.5087], ["Ga", 0.8333, 0.1667, 0.5087], ["N", 0.1667, 0.6667, 0.4945], ["N", 0.3333, 1.0, 0.4945], ["N", 0.1667, 0.1667, 0.4945], ["N", 0.3333, 0.5, 0.4945], ["N", 0.5, 0.8333, 0.4945], ["N", 0.5, 0.3333, 0.4945], ["N", 0.6667, 0.6667, 0.4945], ["N", 0.8333, 1.0, 0.4945], ["N", 0.6667, 0.1667, 0.4945], ["N", 0.8333, 0.5, 0.4945], ["N", 0.0, 0.8333, 0.4945], ["N", 1.0, 0.3333, 0.4945], ["Ga", 0.1667, 0.6667, 0.451], ["Ga", 0.3333, 1.0, 0.451], ["Ga", 0.1667, 0.1667, 0.451], ["Ga", 0.3333, 0.5, 0.451], ["Ga", 0.5, 0.8333, 0.451], ["Ga", 0.5, 0.3333, 0.451], ["Ga", 0.6667, 0.6667, 0.451], ["Ga", 0.8333, 1.0, 0.451], ["Ga", 0.6667, 0.1667, 0.451], ["Ga", 0.8333, 0.5, 0.451], ["Ga", 0.0, 0.8333, 0.451], ["Ga", 1.0, 0.3333, 0.451], ["N", 0.0, 0.5, 0.4367], ["N", 0.1667, 0.8333, 0.4367], ["N", 0.0, 0.0, 0.4367], ["N", 0.1667, 0.3333, 0.4367], ["N", 0.3333, 0.6667, 0.4367], ["N", 0.3333, 0.1667, 0.4367], ["N", 0.5, 0.5, 0.4367], ["N", 0.6667, 0.8333, 0.4367], ["N", 0.5, 0.0, 0.4367], ["N", 0.6667, 0.3333, 0.4367], ["N", 0.8333, 0.6667, 0.4367], ["N", 0.8333, 0.1667, 0.4367], ["Ga", 0.0, 0.5, 0.3932], ["Ga", 0.1667, 0.8333, 0.3932], ["Ga", 0.0, 0.0, 0.3932], ["Ga", 0.1667, 0.3333, 0.3932], ["Ga", 0.3333, 0.6667, 0.3932], ["Ga", 0.3333, 0.1667, 0.3932], ["Ga", 0.5, 0.5, 0.3932], ["Ga", 0.6667, 0.8333, 0.3932], ["Ga", 0.5, 0.0, 0.3932], ["Ga", 0.6667, 0.3333, 0.3932], ["Ga", 0.8333, 0.6667, 0.3932], ["Ga", 0.8333, 0.1667, 0.3932], ["N", 0.1667, 0.6667, 0.3789], ["N", 0.3333, 1.0, 0.3789], ["N", 0.1667, 0.1667, 0.3789], ["N", 0.3333, 0.5, 0.3789], ["N", 0.5, 0.8333, 0.3789], ["N", 0.5, 0.3333, 0.3789], ["N", 0.6667, 0.6667, 0.3789], ["N", 0.8333, 1.0, 0.3789], ["N", 0.6667, 0.1667, 0.3789], ["N", 0.8333, 0.5, 0.3789], ["N", 0.0, 0.8333, 0.3789], ["N", 1.0, 0.3333, 0.3789], ["H", 0.3333, 1.0, 0.3562], ["H", 0.1667, 0.1667, 0.3562], ["H", 0.3333, 0.5, 0.3562], ["H", 0.5, 0.8333, 0.3562], ["H", 0.6667, 0.6667, 0.3562], ["H", 0.6667, 0.1667, 0.3562], ["H", 0.8333, 0.5, 0.3562], ["H", 0.0, 0.8333, 0.3562], ["H", 1.0, 0.3333, 0.3562], ["Ga", 0.9975, 0.4981, 0.0012], ["Ga", 0.1644, 0.8313, 0.0008], ["Ga", 0.9992, 0.9991, 0.9991], ["Ga", 0.1663, 0.3332, 0.0012], ["Ga", 0.3384, 0.6654, 0.9995], ["Ga", 0.3297, 0.1637, 0.9994], ["Ga", 0.5004, 0.5034, 0.9992], ["Ga", 0.6719, 0.8341, 0.0015], ["Ga", 0.4962, 0.9954, 0.9999], ["Ga", 0.668, 0.3394, 0.9958], ["Ga", 0.8362, 0.6701, 0.0017], ["Ga", 0.832, 0.1635, 0.0008], ["N", 0.1687, 0.6647, 0.0131], ["N", 0.3331, 0.9986, 0.0143], ["N", 0.1645, 0.1659, 0.0141], ["N", 0.334, 0.4972, 0.0148], ["N", 0.5021, 0.8318, 0.0146], ["N", 0.4999, 0.333, 0.0118], ["N", 0.6665, 0.6664, 0.0151], ["N", 0.8362, 0.0013, 0.0153], ["N", 0.6648, 0.1697, 0.0117], ["N", 0.8311, 0.4991, 0.0142], ["N", 0.0004, 0.835, 0.0154], ["N", 0.9985, 0.3315, 0.0154], ["Ga", 0.1673, 0.6664, 0.0574], ["Ga", 0.3335, 0.0001, 0.0577], ["Ga", 0.1661, 0.1663, 0.0576], ["Ga", 0.3337, 0.4996, 0.0579], ["Ga", 0.5002, 0.8329, 0.0578], ["Ga", 0.5004, 0.3334, 0.0566], ["Ga", 0.6664, 0.6666, 0.0581], ["Ga", 0.8344, 0.0003, 0.0582], ["Ga", 0.6665, 0.1679, 0.0567], ["Ga", 0.8324, 0.4992, 0.0576], ["Ga", 0.0, 0.834, 0.0582], ["Ga", 0.0, 0.333, 0.0582], ["N", 0.0, 0.5, 0.072], ["N", 0.1667, 0.8333, 0.072], ["N", 0.0, 0.0, 0.072], ["N", 0.1667, 0.3333, 0.072], ["N", 0.3333, 0.6667, 0.072], ["N", 0.3333, 0.1667, 0.072], ["N", 0.5, 0.5, 0.072], ["N", 0.6667, 0.8333, 0.072], ["N", 0.5, 0.0, 0.072], ["N", 0.6667, 0.3333, 0.072], ["N", 0.8333, 0.6667, 0.072], ["N", 0.8333, 0.1667, 0.072], ["Ga", 0.0, 0.5, 0.1156], ["Ga", 0.1667, 0.8333, 0.1156], ["Ga", 0.0, 0.0, 0.1156], ["Ga", 0.1667, 0.3333, 0.1156], ["Ga", 0.3333, 0.6667, 0.1156], ["Ga", 0.3333, 0.1667, 0.1156], ["Ga", 0.5, 0.5, 0.1156], ["Ga", 0.6667, 0.8333, 0.1156], ["Ga", 0.5, 0.0, 0.1156], ["Ga", 0.6667, 0.3333, 0.1156], ["Ga", 0.8333, 0.6667, 0.1156], ["Ga", 0.8333, 0.1667, 0.1156], ["N", 0.1667, 0.6667, 0.1298], ["N", 0.3333, 1.0, 0.1298], ["N", 0.1667, 0.1667, 0.1298], ["N", 0.3333, 0.5, 0.1298], ["N", 0.5, 0.8333, 0.1298], ["N", 0.5, 0.3333, 0.1298], ["N", 0.6667, 0.6667, 0.1298], ["N", 0.8333, 1.0, 0.1298], ["N", 0.6667, 0.1667, 0.1298], ["N", 0.8333, 0.5, 0.1298], ["N", 0.0, 0.8333, 0.1298], ["N", 1.0, 0.3333, 0.1298], ["Ga", 0.1667, 0.6667, 0.1734], ["Ga", 0.3333, 1.0, 0.1734], ["Ga", 0.1667, 0.1667, 0.1734], ["Ga", 0.3333, 0.5, 0.1734], ["Ga", 0.5, 0.8333, 0.1734], ["Ga", 0.5, 0.3333, 0.1734], ["Ga", 0.6667, 0.6667, 0.1734], ["Ga", 0.8333, 1.0, 0.1734], ["Ga", 0.6667, 0.1667, 0.1734], ["Ga", 0.8333, 0.5, 0.1734], ["Ga", 0.0, 0.8333, 0.1734], ["Ga", 1.0, 0.3333, 0.1734], ["N", 0.0, 0.5, 0.1876], ["N", 0.1667, 0.8333, 0.1876], ["N", 0.0, 0.0, 0.1876], ["N", 0.1667, 0.3333, 0.1876], ["N", 0.3333, 0.6667, 0.1876], ["N", 0.3333, 0.1667, 0.1876], ["N", 0.5, 0.5, 0.1876], ["N", 0.6667, 0.8333, 0.1876], ["N", 0.5, 0.0, 0.1876], ["N", 0.6667, 0.3333, 0.1876], ["N", 0.8333, 0.6667, 0.1876], ["N", 0.8333, 0.1667, 0.1876], ["Ga", 0.0, 0.5, 0.2312], ["Ga", 0.1667, 0.8333, 0.2312], ["Ga", 0.0, 0.0, 0.2312], ["Ga", 0.1667, 0.3333, 0.2312], ["Ga", 0.3333, 0.6667, 0.2312], ["Ga", 0.3333, 0.1667, 0.2312], ["Ga", 0.5, 0.5, 0.2312], ["Ga", 0.6667, 0.8333, 0.2312], ["Ga", 0.5, 0.0, 0.2312], ["Ga", 0.6667, 0.3333, 0.2312], ["Ga", 0.8333, 0.6667, 0.2312], ["Ga", 0.8333, 0.1667, 0.2312], ["N", 0.1667, 0.6667, 0.2454], ["N", 0.3333, 1.0, 0.2454], ["N", 0.1667, 0.1667, 0.2454], ["N", 0.3333, 0.5, 0.2454], ["N", 0.5, 0.8333, 0.2454], ["N", 0.5, 0.3333, 0.2454], ["N", 0.6667, 0.6667, 0.2454], ["N", 0.8333, 1.0, 0.2454], ["N", 0.6667, 0.1667, 0.2454], ["N", 0.8333, 0.5, 0.2454], ["N", 0.0, 0.8333, 0.2454], ["N", 1.0, 0.3333, 0.2454], ["H", 0.3333, 1.0, 0.2681], ["H", 0.1667, 0.1667, 0.2681], ["H", 0.3333, 0.5, 0.2681], ["H", 0.5, 0.8333, 0.2681], ["H", 0.6667, 0.6667, 0.2681], ["H", 0.6667, 0.1667, 0.2681], ["H", 0.8333, 0.5, 0.2681], ["H", 0.0, 0.8333, 0.2681], ["H", 1.0, 0.3333, 0.2681], ["Be", 0.2667, 0.1801, 0.814], ["Be", 0.3851, 0.2314, 0.6895], ["Be", 0.419, 0.7252, 0.8407], ["Be", 0.6659, 0.3242, 0.6951], ["O", 0.6616, 0.9055, 0.7953], ["O", 0.8345, 0.0282, 0.848], ["Be", 0.4262, 0.193, 0.8543], ["Be", 0.7862, 0.493, 0.7446], ["O", 0.5006, 0.9604, 0.9601], ["Be", 0.1488, 0.6845, 0.6756], ["O", 0.7201, 0.3687, 0.6628], ["O", 0.3708, 0.2782, 0.8381], ["O", 0.3013, 0.6272, 0.7487], ["O", 0.7116, 0.8057, 0.6647], ["O", 0.8205, 0.892, 0.7444], ["O", 0.3103, 0.051, 0.8671], ["O", 0.2807, 0.2179, 0.9048], ["O", 0.0452, 0.3288, 0.7133], ["Be", 0.0496, 0.5728, 0.9065], ["Be", 0.2673, 0.8611, 0.7269], ["Be", 0.3399, 0.8967, 0.793], ["Be", 0.147, 0.9883, 0.9489], ["Be", 0.1721, 0.8212, 0.9297], ["Be", 0.4612, 0.0552, 0.6829], ["Be", 0.4585, 0.1516, 0.7823], ["Be", 0.9526, 0.986, 0.7648], ["Be", 0.5336, 0.3187, 0.7383], ["O", 0.9967, 0.981, 0.9574], ["Be", 0.8516, 0.5068, 0.6751], ["Be", 0.4579, 0.6044, 0.9383], ["O", 0.5669, 0.7246, 0.7581], ["O", 0.0636, 0.5536, 0.7654], ["O", 0.5032, 0.1743, 0.7485], ["O", 0.7161, 0.613, 0.9138], ["Be", 0.2919, 0.4721, 0.7504], ["Be", 0.0122, 0.1932, 0.7305], ["Mg", 0.1582, 0.2976, 0.9009], ["O", 0.8662, 0.1736, 0.96], ["Be", 0.1969, 0.9768, 0.7721], ["Be", 0.8112, 0.1639, 0.9258], ["O", 0.6551, 0.6406, 0.7044], ["O", 0.5361, 0.9814, 0.6631], ["Be", 0.512, 0.0231, 0.9271], ["O", 0.9168, 0.5694, 0.9172], ["O", 0.2728, 0.8195, 0.8219], ["O", 0.3228, 0.6553, 0.8705], ["Be", 0.5372, 0.7464, 0.7911], ["Be", 0.163, 0.5089, 0.8614], ["O", 0.6314, 0.4575, 0.7556], ["Be", 0.9972, 0.0218, 0.8409], ["Be", 0.5756, 0.0964, 0.7341], ["O", 0.5661, 0.2795, 0.8016], ["Be", 0.1924, 0.0735, 0.8869], ["O", 0.4161, 0.9142, 0.897], ["Be", 0.0562, 0.8766, 0.676], ["Be", 0.8602, 0.6549, 0.9304], ["Be", 0.6371, 0.2891, 0.9187], ["Mg", 0.2569, 0.3923, 0.6916], ["O", 0.6193, 0.1615, 0.701], ["O", 0.0005, 0.1405, 0.762], ["O", 0.2024, 0.378, 0.857], ["O", 0.8906, 0.6546, 0.7494], ["O", 0.4858, 0.0247, 0.7979], ["O", 0.6519, 0.3668, 0.8882], ["O", 0.4066, 0.6628, 0.81], ["O", 0.0552, 0.064, 0.874], ["Be", 0.9543, 0.5979, 0.7772], ["Be", 0.6881, 0.2795, 0.8663], ["O", 0.8141, 0.8987, 0.9076], ["O", 0.5557, 0.1669, 0.8505], ["Be", 0.9094, 0.314, 0.8885], ["Be", 0.8471, 0.4309, 0.9386], ["O", 0.3808, 0.931, 0.7053], ["Be", 0.249, 0.4975, 0.945], ["Be", 0.3527, 0.3905, 0.8537], ["Mg", 0.7097, 0.6736, 0.7471], ["O", 0.1837, 0.7072, 0.9134], ["Mg", 0.2145, 0.5417, 0.7952], ["O", 0.009, 0.5321, 0.6681], ["Be", 0.6954, 0.742, 0.91], ["O", 0.6614, 0.0305, 0.9204], ["O", 0.9545, 0.8703, 0.8312], ["O", 0.6808, 0.7461, 0.8334], ["O", 0.6407, 0.0209, 0.7509], ["O", 0.7069, 0.8748, 0.9608], ["Be", 0.6135, 0.6062, 0.85], ["O", 0.3944, 0.4955, 0.724], ["O", 0.1398, 0.8419, 0.9613], ["Be", 0.6253, 0.9434, 0.9495], ["O", 0.473, 0.5276, 0.8653], ["Be", 0.9709, 0.2216, 0.6837], ["O", 0.8129, 0.6609, 0.9616], ["Be", 0.5126, 0.4892, 0.7003], ["O", 0.1389, 0.8124, 0.6635], ["Mg", 0.6066, 0.8979, 0.8888], ["O", 0.2998, 0.1042, 0.7892], ["O", 0.1071, 0.2681, 0.6628], ["O", 0.5274, 0.3463, 0.7048], ["O", 0.9941, 0.2756, 0.8154], ["O", 0.9343, 0.1856, 0.9017], ["Be", 0.8178, 0.7459, 0.8409], ["Be", 0.7562, 0.6988, 0.6774], ["Mg", 0.4231, 0.9617, 0.8476], ["O", 0.2472, 0.2088, 0.6998], ["Mg", 0.9977, 0.4692, 0.7219], ["Mg", 0.9067, 0.3932, 0.8157], ["O", 0.5464, 0.8737, 0.8483], ["O", 0.7523, 0.6004, 0.8562], ["Be", 0.6673, 0.3988, 0.7843], ["Be", 0.6785, 0.8997, 0.7572], ["Be", 0.9112, 0.0432, 0.8855], ["Be", 0.1037, 0.2685, 0.8349], ["Be", 0.6022, 0.1745, 0.8166], ["O", 0.8289, 0.2881, 0.8574], ["O", 0.9816, 0.8468, 0.7069], ["Be", 0.3544, 0.1848, 0.9293], ["O", 0.0408, 0.9211, 0.7748], ["O", 0.129, 0.7106, 0.718], ["O", 0.2987, 0.7009, 0.6665], ["Be", 0.0027, 0.8302, 0.8035], ["Be", 0.1248, 0.6929, 0.8229], ["O", 0.7348, 0.1658, 0.8087], ["O", 0.3181, 0.4915, 0.9161], ["Be", 0.3103, 0.7537, 0.8944], ["O", 0.6812, 0.3892, 0.9523], ["O", 0.2554, 0.8704, 0.7617], ["Be", 0.4225, 0.8294, 0.6858], ["O", 0.9648, 0.4481, 0.9613], ["O", 0.3545, 0.6362, 0.9597], ["O", 0.4435, 0.4754, 0.6676], ["O", 0.5426, 0.7133, 0.9097], ["Be", 0.1878, 0.6682, 0.7494], ["O", 0.0645, 0.0028, 0.6605], ["O", 0.8275, 0.1652, 0.6662], ["Be", 0.9116, 0.9361, 0.7152], ["O", 0.0565, 0.4568, 0.8896], ["O", 0.1147, 0.151, 0.818], ["O", 0.1037, 0.5472, 0.8314], ["Be", 0.7226, 0.5244, 0.8859], ["O", 0.1939, 0.9594, 0.9147], ["Be", 0.9984, 0.7404, 0.7257], ["O", 0.8405, 0.6428, 0.6635], ["Be", 0.8386, 0.1674, 0.8331], ["Be", 0.4471, 0.6703, 0.7326], ["O", 0.1443, 0.3579, 0.9599], ["O", 0.9702, 0.0864, 0.7036], ["O", 0.2127, 0.3812, 0.7766], ["Be", 0.1101, 0.1314, 0.6816], ["O", 0.7954, 0.2959, 0.9177], ["O", 0.8213, 0.4483, 0.7823], ["Be", 0.6626, 0.5347, 0.9481], ["Be", 0.6787, 0.103, 0.6775], ["Be", 0.3475, 0.0147, 0.8982], ["O", 0.4017, 0.1409, 0.6651], ["O", 0.285, 0.1323, 0.96], ["Be", 0.6062, 0.7441, 0.6906], ["Be", 0.0788, 0.2422, 0.788], ["O", 0.81, 0.4422, 0.7132], ["O", 0.4783, 0.1465, 0.9207], ["O", 0.502, 0.7714, 0.7044], ["Be", 0.6405, 0.0367, 0.7869], ["O", 0.0081, 0.6962, 0.805], ["Be", 0.4123, 0.5881, 0.8895], ["Be", 0.9913, 0.3238, 0.958], ["O", 0.525, 0.5294, 0.958], ["Be", 0.8522, 0.9305, 0.9426], ["Be", 0.6881, 0.8944, 0.8307]]}, "structure_after_r2scan": {"lattice_angstrom": [[9.567, 5.524, 0.0], [-9.567, 5.524, 0.0], [0.0, 0.0, 44.94]], "sites_fractional": [["Ga", 0.0007, 0.5014, 0.6255], ["Ga", 0.1633, 0.8311, 0.6228], ["Ga", 0.008, 0.0016, 0.6222], ["Ga", 0.1601, 0.3251, 0.6234], ["Ga", 0.3283, 0.6688, 0.6266], ["Ga", 0.3419, 0.1598, 0.6261], ["Ga", 0.4904, 0.4949, 0.6275], ["Ga", 0.6735, 0.8296, 0.6244], ["Ga", 0.5038, 0.9945, 0.6225], ["Ga", 0.6697, 0.3361, 0.624], ["Ga", 0.8337, 0.6614, 0.6222], ["Ga", 0.834, 0.1674, 0.6247], ["N", 0.1648, 0.6651, 0.6095], ["N", 0.3352, 0.9938, 0.6099], ["N", 0.1778, 0.1682, 0.6096], ["N", 0.3265, 0.4994, 0.6119], ["N", 0.5031, 0.8261, 0.6108], ["N", 0.5001, 0.3336, 0.6114], ["N", 0.6622, 0.6578, 0.6105], ["N", 0.8375, 0.0014, 0.6108], ["N", 0.667, 0.1661, 0.6101], ["N", 0.8371, 0.4985, 0.6087], ["N", 0.9972, 0.8307, 0.6085], ["N", 0.9975, 0.3339, 0.6103], ["Ga", 0.1663, 0.6658, 0.5666], ["Ga", 0.3334, 0.9997, 0.5665], ["Ga", 0.1693, 0.1675, 0.5665], ["Ga", 0.3328, 0.5006, 0.5677], ["Ga", 0.4999, 0.8312, 0.567], ["Ga", 0.4998, 0.3338, 0.5675], ["Ga", 0.6653, 0.6645, 0.567], ["Ga", 0.8337, 0.0003, 0.5668], ["Ga", 0.6671, 0.1672, 0.5666], ["Ga", 0.8344, 0.4998, 0.5661], ["Ga", 0.9995, 0.8327, 0.5658], ["Ga", 0.9995, 0.3341, 0.5668], ["N", 0.0, 0.5, 0.5523], ["N", 0.1667, 0.8333, 0.5523], ["N", 0.0, 0.0, 0.5523], ["N", 0.1667, 0.3333, 0.5523], ["N", 0.3333, 0.6667, 0.5523], ["N", 0.3333, 0.1667, 0.5523], ["N", 0.5, 0.5, 0.5523], ["N", 0.6667, 0.8333, 0.5523], ["N", 0.5, 0.0, 0.5523], ["N", 0.6667, 0.3333, 0.5523], ["N", 0.8333, 0.6667, 0.5523], ["N", 0.8333, 0.1667, 0.5523], ["Ga", 0.0, 0.5, 0.5087], ["Ga", 0.1667, 0.8333, 0.5087], ["Ga", 0.0, 0.0, 0.5087], ["Ga", 0.1667, 0.3333, 0.5087], ["Ga", 0.3333, 0.6667, 0.5087], ["Ga", 0.3333, 0.1667, 0.5087], ["Ga", 0.5, 0.5, 0.5087], ["Ga", 0.6667, 0.8333, 0.5087], ["Ga", 0.5, 0.0, 0.5087], ["Ga", 0.6667, 0.3333, 0.5087], ["Ga", 0.8333, 0.6667, 0.5087], ["Ga", 0.8333, 0.1667, 0.5087], ["N", 0.1667, 0.6667, 0.4945], ["N", 0.3333, 1.0, 0.4945], ["N", 0.1667, 0.1667, 0.4945], ["N", 0.3333, 0.5, 0.4945], ["N", 0.5, 0.8333, 0.4945], ["N", 0.5, 0.3333, 0.4945], ["N", 0.6667, 0.6667, 0.4945], ["N", 0.8333, 1.0, 0.4945], ["N", 0.6667, 0.1667, 0.4945], ["N", 0.8333, 0.5, 0.4945], ["N", 0.0, 0.8333, 0.4945], ["N", 1.0, 0.3333, 0.4945], ["Ga", 0.1667, 0.6667, 0.451], ["Ga", 0.3333, 1.0, 0.451], ["Ga", 0.1667, 0.1667, 0.451], ["Ga", 0.3333, 0.5, 0.451], ["Ga", 0.5, 0.8333, 0.451], ["Ga", 0.5, 0.3333, 0.451], ["Ga", 0.6667, 0.6667, 0.451], ["Ga", 0.8333, 1.0, 0.451], ["Ga", 0.6667, 0.1667, 0.451], ["Ga", 0.8333, 0.5, 0.451], ["Ga", 0.0, 0.8333, 0.451], ["Ga", 1.0, 0.3333, 0.451], ["N", 0.0, 0.5, 0.4367], ["N", 0.1667, 0.8333, 0.4367], ["N", 0.0, 0.0, 0.4367], ["N", 0.1667, 0.3333, 0.4367], ["N", 0.3333, 0.6667, 0.4367], ["N", 0.3333, 0.1667, 0.4367], ["N", 0.5, 0.5, 0.4367], ["N", 0.6667, 0.8333, 0.4367], ["N", 0.5, 0.0, 0.4367], ["N", 0.6667, 0.3333, 0.4367], ["N", 0.8333, 0.6667, 0.4367], ["N", 0.8333, 0.1667, 0.4367], ["Ga", 0.0, 0.5, 0.3932], ["Ga", 0.1667, 0.8333, 0.3932], ["Ga", 0.0, 0.0, 0.3932], ["Ga", 0.1667, 0.3333, 0.3932], ["Ga", 0.3333, 0.6667, 0.3932], ["Ga", 0.3333, 0.1667, 0.3932], ["Ga", 0.5, 0.5, 0.3932], ["Ga", 0.6667, 0.8333, 0.3932], ["Ga", 0.5, 0.0, 0.3932], ["Ga", 0.6667, 0.3333, 0.3932], ["Ga", 0.8333, 0.6667, 0.3932], ["Ga", 0.8333, 0.1667, 0.3932], ["N", 0.1667, 0.6667, 0.3789], ["N", 0.3333, 1.0, 0.3789], ["N", 0.1667, 0.1667, 0.3789], ["N", 0.3333, 0.5, 0.3789], ["N", 0.5, 0.8333, 0.3789], ["N", 0.5, 0.3333, 0.3789], ["N", 0.6667, 0.6667, 0.3789], ["N", 0.8333, 1.0, 0.3789], ["N", 0.6667, 0.1667, 0.3789], ["N", 0.8333, 0.5, 0.3789], ["N", 0.0, 0.8333, 0.3789], ["N", 1.0, 0.3333, 0.3789], ["H", 0.3333, 1.0, 0.3562], ["H", 0.1667, 0.1667, 0.3562], ["H", 0.3333, 0.5, 0.3562], ["H", 0.5, 0.8333, 0.3562], ["H", 0.6667, 0.6667, 0.3562], ["H", 0.6667, 0.1667, 0.3562], ["H", 0.8333, 0.5, 0.3562], ["H", 0.0, 0.8333, 0.3562], ["H", 1.0, 0.3333, 0.3562], ["Ga", 0.997, 0.5006, 0.0012], ["Ga", 0.1644, 0.8341, 0.0007], ["Ga", 0.9989, 0.0013, 0.9993], ["Ga", 0.1663, 0.3354, 0.0009], ["Ga", 0.3379, 0.6678, 0.9996], ["Ga", 0.3295, 0.1661, 0.9995], ["Ga", 0.5001, 0.506, 0.9991], ["Ga", 0.6715, 0.8365, 0.0014], ["Ga", 0.4957, 0.9976, 0.9999], ["Ga", 0.668, 0.3425, 0.996], ["Ga", 0.8358, 0.6725, 0.0018], ["Ga", 0.8317, 0.1654, 0.0008], ["N", 0.1683, 0.6672, 0.0131], ["N", 0.333, 0.0011, 0.0143], ["N", 0.1643, 0.1682, 0.0141], ["N", 0.3335, 0.4993, 0.0147], ["N", 0.5022, 0.8342, 0.0146], ["N", 0.4999, 0.3357, 0.0118], ["N", 0.6662, 0.6688, 0.0151], ["N", 0.836, 0.0033, 0.0153], ["N", 0.6646, 0.1719, 0.0117], ["N", 0.831, 0.5015, 0.0142], ["N", 0.0003, 0.8372, 0.0154], ["N", 0.9986, 0.3337, 0.0153], ["Ga", 0.1673, 0.6668, 0.0573], ["Ga", 0.3334, 0.0002, 0.0576], ["Ga", 0.1659, 0.1666, 0.0575], ["Ga", 0.3336, 0.4997, 0.0578], ["Ga", 0.5003, 0.8332, 0.0578], ["Ga", 0.5004, 0.3337, 0.0565], ["Ga", 0.6663, 0.6669, 0.058], ["Ga", 0.8344, 0.0005, 0.0581], ["Ga", 0.6664, 0.1682, 0.0567], ["Ga", 0.8323, 0.4995, 0.0576], ["Ga", 0.9999, 0.8342, 0.0581], ["Ga", 0.0, 0.3331, 0.0581], ["N", 0.0, 0.5, 0.072], ["N", 0.1667, 0.8333, 0.072], ["N", 0.0, 0.0, 0.072], ["N", 0.1667, 0.3333, 0.072], ["N", 0.3333, 0.6667, 0.072], ["N", 0.3333, 0.1667, 0.072], ["N", 0.5, 0.5, 0.072], ["N", 0.6667, 0.8333, 0.072], ["N", 0.5, 0.0, 0.072], ["N", 0.6667, 0.3333, 0.072], ["N", 0.8333, 0.6667, 0.072], ["N", 0.8333, 0.1667, 0.072], ["Ga", 0.0, 0.5, 0.1156], ["Ga", 0.1667, 0.8333, 0.1156], ["Ga", 0.0, 0.0, 0.1156], ["Ga", 0.1667, 0.3333, 0.1156], ["Ga", 0.3333, 0.6667, 0.1156], ["Ga", 0.3333, 0.1667, 0.1156], ["Ga", 0.5, 0.5, 0.1156], ["Ga", 0.6667, 0.8333, 0.1156], ["Ga", 0.5, 0.0, 0.1156], ["Ga", 0.6667, 0.3333, 0.1156], ["Ga", 0.8333, 0.6667, 0.1156], ["Ga", 0.8333, 0.1667, 0.1156], ["N", 0.1667, 0.6667, 0.1298], ["N", 0.3333, 1.0, 0.1298], ["N", 0.1667, 0.1667, 0.1298], ["N", 0.3333, 0.5, 0.1298], ["N", 0.5, 0.8333, 0.1298], ["N", 0.5, 0.3333, 0.1298], ["N", 0.6667, 0.6667, 0.1298], ["N", 0.8333, 1.0, 0.1298], ["N", 0.6667, 0.1667, 0.1298], ["N", 0.8333, 0.5, 0.1298], ["N", 0.0, 0.8333, 0.1298], ["N", 1.0, 0.3333, 0.1298], ["Ga", 0.1667, 0.6667, 0.1734], ["Ga", 0.3333, 1.0, 0.1734], ["Ga", 0.1667, 0.1667, 0.1734], ["Ga", 0.3333, 0.5, 0.1734], ["Ga", 0.5, 0.8333, 0.1734], ["Ga", 0.5, 0.3333, 0.1734], ["Ga", 0.6667, 0.6667, 0.1734], ["Ga", 0.8333, 1.0, 0.1734], ["Ga", 0.6667, 0.1667, 0.1734], ["Ga", 0.8333, 0.5, 0.1734], ["Ga", 0.0, 0.8333, 0.1734], ["Ga", 1.0, 0.3333, 0.1734], ["N", 0.0, 0.5, 0.1876], ["N", 0.1667, 0.8333, 0.1876], ["N", 0.0, 0.0, 0.1876], ["N", 0.1667, 0.3333, 0.1876], ["N", 0.3333, 0.6667, 0.1876], ["N", 0.3333, 0.1667, 0.1876], ["N", 0.5, 0.5, 0.1876], ["N", 0.6667, 0.8333, 0.1876], ["N", 0.5, 0.0, 0.1876], ["N", 0.6667, 0.3333, 0.1876], ["N", 0.8333, 0.6667, 0.1876], ["N", 0.8333, 0.1667, 0.1876], ["Ga", 0.0, 0.5, 0.2312], ["Ga", 0.1667, 0.8333, 0.2312], ["Ga", 0.0, 0.0, 0.2312], ["Ga", 0.1667, 0.3333, 0.2312], ["Ga", 0.3333, 0.6667, 0.2312], ["Ga", 0.3333, 0.1667, 0.2312], ["Ga", 0.5, 0.5, 0.2312], ["Ga", 0.6667, 0.8333, 0.2312], ["Ga", 0.5, 0.0, 0.2312], ["Ga", 0.6667, 0.3333, 0.2312], ["Ga", 0.8333, 0.6667, 0.2312], ["Ga", 0.8333, 0.1667, 0.2312], ["N", 0.1667, 0.6667, 0.2454], ["N", 0.3333, 1.0, 0.2454], ["N", 0.1667, 0.1667, 0.2454], ["N", 0.3333, 0.5, 0.2454], ["N", 0.5, 0.8333, 0.2454], ["N", 0.5, 0.3333, 0.2454], ["N", 0.6667, 0.6667, 0.2454], ["N", 0.8333, 1.0, 0.2454], ["N", 0.6667, 0.1667, 0.2454], ["N", 0.8333, 0.5, 0.2454], ["N", 0.0, 0.8333, 0.2454], ["N", 1.0, 0.3333, 0.2454], ["H", 0.3333, 1.0, 0.2681], ["H", 0.1667, 0.1667, 0.2681], ["H", 0.3333, 0.5, 0.2681], ["H", 0.5, 0.8333, 0.2681], ["H", 0.6667, 0.6667, 0.2681], ["H", 0.6667, 0.1667, 0.2681], ["H", 0.8333, 0.5, 0.2681], ["H", 0.0, 0.8333, 0.2681], ["H", 1.0, 0.3333, 0.2681], ["Be", 0.2665, 0.1878, 0.8148], ["Be", 0.3855, 0.2391, 0.6893], ["Be", 0.4207, 0.7359, 0.8412], ["Be", 0.6631, 0.3301, 0.6954], ["O", 0.6649, 0.9149, 0.7959], ["O", 0.834, 0.0399, 0.8488], ["Be", 0.4269, 0.2027, 0.8551], ["Be", 0.7844, 0.5007, 0.7451], ["O", 0.4979, 0.9636, 0.9599], ["Be", 0.1469, 0.688, 0.675], ["O", 0.7185, 0.3725, 0.663], ["O", 0.371, 0.2867, 0.8387], ["O", 0.3013, 0.6336, 0.7491], ["O", 0.7078, 0.8086, 0.6644], ["O", 0.8214, 0.9004, 0.7447], ["O", 0.3102, 0.06, 0.8674], ["O", 0.2819, 0.2268, 0.9051], ["O", 0.0432, 0.3351, 0.7135], ["Be", 0.0496, 0.5802, 0.9069], ["Be", 0.2654, 0.8684, 0.7274], ["Be", 0.3398, 0.9079, 0.7932], ["Be", 0.1467, 0.9947, 0.949], ["Be", 0.1716, 0.8286, 0.9297], ["Be", 0.4591, 0.0601, 0.6833], ["Be", 0.4588, 0.1609, 0.7827], ["Be", 0.9516, 0.9938, 0.7658], ["Be", 0.5313, 0.3286, 0.7386], ["O", 0.9963, 0.9869, 0.9575], ["Be", 0.8501, 0.5114, 0.6751], ["Be", 0.4568, 0.6102, 0.9385], ["O", 0.5671, 0.735, 0.7582], ["O", 0.0621, 0.5586, 0.7662], ["O", 0.5047, 0.1854, 0.7489], ["O", 0.7163, 0.6216, 0.9137], ["Be", 0.2935, 0.4794, 0.7507], ["Be", 0.0113, 0.2001, 0.7308], ["Mg", 0.1578, 0.3044, 0.9013], ["O", 0.8651, 0.178, 0.9599], ["Be", 0.1954, 0.9843, 0.773], ["Be", 0.8095, 0.1702, 0.9258], ["O", 0.6536, 0.6478, 0.7047], ["O", 0.5352, 0.9875, 0.6633], ["Be", 0.5092, 0.0278, 0.9271], ["O", 0.9166, 0.5761, 0.9177], ["O", 0.2712, 0.8293, 0.822], ["O", 0.324, 0.6643, 0.8709], ["Be", 0.5373, 0.7579, 0.7911], ["Be", 0.1632, 0.5175, 0.8616], ["O", 0.6295, 0.4674, 0.7558], ["Be", 0.9992, 0.0305, 0.8414], ["Be", 0.5804, 0.1097, 0.7351], ["O", 0.566, 0.2886, 0.8019], ["Be", 0.1926, 0.0826, 0.8873], ["O", 0.4143, 0.9219, 0.8975], ["Be", 0.0616, 0.8867, 0.6767], ["Be", 0.8589, 0.6607, 0.9305], ["Be", 0.6361, 0.2959, 0.919], ["Mg", 0.2564, 0.4008, 0.6914], ["O", 0.617, 0.1669, 0.7015], ["O", 0.9992, 0.1483, 0.7624], ["O", 0.2025, 0.3862, 0.8573], ["O", 0.8901, 0.6628, 0.7495], ["O", 0.4873, 0.034, 0.7981], ["O", 0.6493, 0.3741, 0.8886], ["O", 0.4098, 0.6729, 0.8105], ["O", 0.0553, 0.0728, 0.8745], ["Be", 0.9534, 0.6061, 0.7774], ["Be", 0.6877, 0.2884, 0.8667], ["O", 0.813, 0.9074, 0.9077], ["O", 0.556, 0.1764, 0.8507], ["Be", 0.9095, 0.3227, 0.8887], ["Be", 0.8465, 0.4369, 0.9388], ["O", 0.3751, 0.9342, 0.7049], ["Be", 0.2483, 0.5025, 0.945], ["Be", 0.3523, 0.3983, 0.8543], ["Mg", 0.7098, 0.6821, 0.7472], ["O", 0.1836, 0.7144, 0.9138], ["Mg", 0.2179, 0.5497, 0.7959], ["O", 0.0072, 0.537, 0.6678], ["Be", 0.6948, 0.7506, 0.9107], ["O", 0.6598, 0.0369, 0.9205], ["O", 0.9535, 0.8779, 0.832], ["O", 0.6822, 0.7617, 0.8372], ["O", 0.6445, 0.0323, 0.7514], ["O", 0.7056, 0.88, 0.9607], ["Be", 0.6126, 0.6159, 0.8507], ["O", 0.3935, 0.5025, 0.7239], ["O", 0.1413, 0.8499, 0.9613], ["Be", 0.6224, 0.947, 0.9493], ["O", 0.4727, 0.5355, 0.8658], ["Be", 0.9699, 0.228, 0.6838], ["O", 0.8117, 0.6659, 0.9618], ["Be", 0.5109, 0.4964, 0.7005], ["O", 0.1363, 0.8158, 0.6634], ["Mg", 0.6124, 0.9075, 0.8885], ["O", 0.2997, 0.1113, 0.7902], ["O", 0.1057, 0.2749, 0.6629], ["O", 0.5266, 0.3539, 0.7049], ["O", 0.9955, 0.285, 0.8156], ["O", 0.9342, 0.1944, 0.9021], ["Be", 0.8173, 0.7558, 0.8426], ["Be", 0.7502, 0.7004, 0.677], ["Mg", 0.4217, 0.9715, 0.8476], ["O", 0.2477, 0.2182, 0.6991], ["Mg", 0.9911, 0.4701, 0.7232], ["Mg", 0.9076, 0.4008, 0.8143], ["O", 0.5451, 0.8858, 0.8485], ["O", 0.7496, 0.6057, 0.8559], ["Be", 0.6655, 0.4086, 0.7846], ["Be", 0.6814, 0.9105, 0.7574], ["Be", 0.9112, 0.0533, 0.8855], ["Be", 0.1036, 0.2766, 0.8352], ["Be", 0.6035, 0.1851, 0.8169], ["O", 0.8281, 0.2967, 0.8579], ["O", 0.9902, 0.8593, 0.7079], ["Be", 0.3552, 0.1934, 0.9297], ["O", 0.0391, 0.9284, 0.7758], ["O", 0.1285, 0.7156, 0.719], ["O", 0.297, 0.7047, 0.6664], ["Be", 0.0008, 0.8366, 0.8043], ["Be", 0.1245, 0.7004, 0.8231], ["O", 0.7367, 0.1773, 0.8088], ["O", 0.3176, 0.4984, 0.9161], ["Be", 0.3109, 0.7615, 0.8949], ["O", 0.6806, 0.3953, 0.9525], ["O", 0.2564, 0.8832, 0.762], ["Be", 0.4192, 0.834, 0.6859], ["O", 0.9642, 0.4522, 0.9613], ["O", 0.3537, 0.6409, 0.9599], ["O", 0.4439, 0.4828, 0.6675], ["O", 0.5419, 0.7214, 0.9101], ["Be", 0.1847, 0.6686, 0.7492], ["O", 0.0653, 0.0094, 0.6607], ["O", 0.8259, 0.1702, 0.6665], ["Be", 0.9161, 0.9448, 0.7159], ["O", 0.0563, 0.4646, 0.8899], ["O", 0.1142, 0.1582, 0.8186], ["O", 0.106, 0.5563, 0.8315], ["Be", 0.7177, 0.531, 0.8859], ["O", 0.1917, 0.9659, 0.9147], ["Be", 0.0002, 0.7481, 0.7264], ["O", 0.8364, 0.6456, 0.6637], ["Be", 0.8387, 0.1786, 0.834], ["Be", 0.4469, 0.6792, 0.7329], ["O", 0.1432, 0.3623, 0.9597], ["O", 0.9712, 0.0939, 0.7039], ["O", 0.2145, 0.3885, 0.777], ["Be", 0.11, 0.1393, 0.6814], ["O", 0.7935, 0.3022, 0.9178], ["O", 0.8189, 0.4554, 0.7815], ["Be", 0.6618, 0.5404, 0.9483], ["Be", 0.6772, 0.1092, 0.6778], ["Be", 0.346, 0.0218, 0.8984], ["O", 0.4011, 0.1467, 0.6653], ["O", 0.2848, 0.1388, 0.9601], ["Be", 0.6052, 0.7515, 0.6908], ["Be", 0.0789, 0.2505, 0.7883], ["O", 0.8072, 0.4488, 0.7136], ["O", 0.4778, 0.1532, 0.921], ["O", 0.5009, 0.7791, 0.7046], ["Be", 0.6424, 0.0464, 0.7875], ["O", 0.0055, 0.7021, 0.8055], ["Be", 0.4118, 0.5965, 0.8896], ["Be", 0.9902, 0.3279, 0.9581], ["O", 0.5241, 0.5348, 0.958], ["Be", 0.8524, 0.9399, 0.9428], ["Be", 0.6896, 0.9071, 0.8316]]}, "definitions": "The barrier for holes is the channel's valence edge less the insulator's, and that for electrons is the insulator's conduction edge less the channel's. By our own rule, the glass's valence edge passes over one filled level for every 20 anions, which in oxides usually puts it 0.2 to 0.7 eV under the highest, and with nitrogen can put it further. Its conduction edge passes over up to as many empty levels that are spread over fewer than ten atoms.", "run_times": ["r²SCAN and HSE06 on the channel's crystal (4 atoms): 11 s on 16 vCPUs (Intel Xeon).", "melt, quench and vibrations of the glass with PET-MAD, 6 runs (150 atoms): 2,165 to 2,335 s each on 4 vCPUs (Intel Xeon).", "r²SCAN relaxation of the glass in the DFT code, 6 runs (150 atoms): 106 to 310 s each on 16 vCPUs (AMD EPYC, Intel Xeon).", "levels of the glass in the DFT code, once with HSE06 and twice with dielectric-dependent PBE0, 6 runs (150 atoms): 158 to 509 s each on 16 vCPUs (AMD EPYC, Intel Xeon).", "melt and quench of the insulator on the channel with PET-MAD, 10 runs (335 atoms): 821 to 2,396 s each on 16 vCPUs (AMD EPYC, Intel Xeon).", "r²SCAN relaxation of the stack in the DFT code, 10 runs (425 atoms): 303 to 823 s each on 16 vCPUs (AMD EPYC, Intel Xeon)."]}